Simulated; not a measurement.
{"property": "binding of a point defect to a dislocation", "host": "ZnS", "host_structure": "zinc-blende", "dislocation": "30° Shockley partial", "burgers_vector": "1/6⟨112⟩, 2.20 Å long", "line": "⟨110⟩", "glide_plane": "{111}", "core": "S core", "form": "glide set, unreconstructed", "defect": "Cl in place of S", "series": ["Substitutes for S, and its vacancy, at the 30° Shockley partial (S core) in ZnS, by defect", "Cl in place of S at the dislocations of ZnS, by dislocation"], "definition": "The defect's energy in the perfect crystal less that at its best place found at the core, each over the same cell without it, so that a positive value means attraction. The defect is defined by the atoms added and removed, and may take any shape. The main value has the Fermi level at the middle of each method's own gap, and on each side the charge that HSE06 makes stable there, among those found. The cores' own bands keep their filling.", "cell": "A periodic cell of 576 atoms, 15.2 Å long along the line, has two straight dislocations of opposite sign, joined by a ribbon of intrinsic stacking fault. Each lies 18 Å from the nearest other, and the cell was strained to cancel its mean stress, except along the line. The two cores are chemically unlike, and can carry opposite charges, which shifts each one's electrostatic potential. One dislocation takes the defect.", "method": "Plane-wave PAW DFT in our DFT code, at 0 K, with no vibrations or spin–orbit coupling. Every run has a cutoff of 330 eV (the middle of its fade, and below the program's default for many elements) and Gaussian smearing of 0.01 eV. r²SCAN relaxed the structures, at its own lattice. The values in HSE06 and a dielectric-dependent r²SCAN hybrid (18.4% exact exchange, which is 1/ε∞ in r²SCAN) are single points on those. Each supercell's energy follows our DFT code's search for lower electronic states, magnetic ones included. The reference is a perfect supercell of 576 atoms with the same length along the line. Forces are under 0.02 eV/Å, at the k-point (¼, ¼, ¼). Charged cells have Kumagai and Oba's correction, with r²SCAN's static permittivity (a mean of 8.5), and the two cells are aligned by the potential at the atoms farthest from the cores. A charge counts only where our own test finds its carriers bound to the defect, and not spread through the cell or along a core. A carrier that only a hybrid's own relaxation would trap is missed.", "search": "At the core the learned potential PET-MAD made 55 relaxations, from unlike sites and from random leaps. At each charge of the main search another learned potential relaxed 33 starts. DFT relaxed 12 structures: the lowest of those and some sites picked for their strain or bonding, and at other charges its own lowest and some with a bond opened. The perfect crystal was searched likewise, with 8 in DFT.", "known_errors": "This kind of calculation missed its small check against measurements. In Si, r²SCAN binds neutral O 44% and neutral B 90% more strongly than measured, and neutral Au 53% more weakly, though measurements average over sites. A weaker check of sites, mostly against images of nitride alloys, passed with 9 of 10: in eight cases in GaN, AlN and diamond (four from one experiment) r²SCAN puts the solute on the observed side of the core, as its size alone would, and in GaN it picks the dislocation that gathers more Al, but not the one that gathers more Mg. Binding energies in other hosts, and the charge levels, are unchecked. In 15 repeats, a cell with 1.8 times the atoms changed r²SCAN's binding by 0.025 eV (3%) on average, and by up to 0.08 eV (20%) for a charged dopant in GaAs. In 5, a longer line changed it by 0.016 eV (1%) on average. In 29 random cases, two searches from different seeds, one twice as wide and neither with exchanges of atoms, gave main values within 0.05 eV in 25. For a vacancy and an interstitial in SiC they differed by 0.6 and 0.7 eV (19 and 66%). In 6 cases the energy at some charge differed by over 0.1 eV, so the other charges and the levels are less sure. On 67 bindings in 14 semiconductors, r²SCAN in VASP differed by 0.024 eV (2%) on average, and at most by 0.18 eV (43%), for Cu in InP. That leaves out five in which VASP ended in another spin state, and those in which it gave no value. In 58 tests of r²SCAN, PBEsol and RPBE on small cells, these settings gave forces within 0.5% of those at 600 eV with the default cores.", "doubts": ["A charged defect's binding here includes the electrostatic potential of a charged line, which depends on the distance to the other core, and in a real crystal on its screening."], "charge": {"at_the_core": 1, "in_the_perfect_crystal": 1}, "binding_energy_eV": {"r²SCAN": 1.4, "HSE06": 1.44, "dielectric-dependent r²SCAN hybrid": 1.46}, "agreement": "All find attraction. They span 0.06 eV, or 4% of their mean size.", "by_charge": {"+3": {"r²SCAN at the core": "3 Zn at 2.41–2.42 Å, 0.0 μB, but not stable while the clean core is neutral, so the core itself may hold these carriers", "r²SCAN in the perfect crystal": "not calculated"}, "+2": {"r²SCAN at the core": "3 Zn at 2.40–2.42 Å, 1.0 μB, but not stable while the clean core is neutral, so the core itself may hold these carriers", "r²SCAN in the perfect crystal": "not calculated"}, "+1": {"r²SCAN at the core": "3 Zn at 2.38–2.45 Å, 0.0 μB", "r²SCAN in the perfect crystal": "4 Zn at 2.56–2.58 Å, 0.0 μB", "binding_eV": {"r²SCAN": 1.4, "HSE06": 1.44}}, "0": {"r²SCAN at the core": "changes the other dislocation's bonds, probably by passing carriers to it", "r²SCAN in the perfect crystal": "leaves electrons in a band"}, "−1": {"r²SCAN at the core": "not calculated", "r²SCAN in the perfect crystal": "3 Zn at 2.31–2.67 Å, 0.0 μB, and metastable, as freeing carriers to a band gains 0.26 eV"}, "−3": {"r²SCAN at the core": "not calculated", "r²SCAN in the perfect crystal": "leaves electrons in a band"}}, "charge_levels": {"about": "Transitions between the charges that count, in eV above the perfect crystal's valence edge, so with no shallow, hydrogen-like ones. HSE06 has only the charges that r²SCAN makes stable in or near its gap, at the core or in the crystal. The core's are given only within the window in which the clean core stays neutral, as judged by the clean array's bands and by opening or forming a bond to trap two carriers, with like trials of one.", "r²SCAN": {"crystal's_gap": 2.71, "in_the_perfect_crystal": "none found", "window": [0.99, 2.47], "at_the_core": "none found", "binding_eV_with_the_Fermi_level_at_the_window's_ends": [1.4, 1.4]}, "HSE06": {"crystal's_gap": 3.38, "in_the_perfect_crystal": "none found", "window": [1.42, 3.14], "at_the_core": "none found", "binding_eV_with_the_Fermi_level_at_the_window's_ends": [1.44, 1.44]}}, "by_place": {"about": "r²SCAN's binding at each unlike place that it relaxed, with the charge +1 there and in the perfect crystal.", "columns": ["x from the core's middle (Å)", "y", "the clean site's volume (% over the crystal's)", "nearest atoms", "binding (eV)"], "rows": [[0.4, -0.3, 10.1, "3 Zn at 2.38–2.45 Å", 1.4], [-2.9, -0.2, -2.0, "3 Zn at 2.38–2.46 Å", 1.23], [1.6, -3.3, -2.3, "3 Zn at 2.41–2.53 Å", 0.65], [-9.4, -9.5, 0.1, "4 Zn at 2.56–2.58 Å", 0.02, "between the dislocations"]]}, "structures_in_r²SCAN": {"about": "Of the main states. Atoms are given in Å from the guest, with z along the line, and at the core y normal to {111}. The crystal's nearest neighbours are 2.33 Å apart. A Löwdin charge depends on its basis, and suits only a comparison of the two places.", "clean_core": {"period_ang": 3.81, "in_7.62_ang_of_line": {"rings_of_3_4_5_or_7_atoms": {}, "atoms_without_their_four_usual_neighbours": {"S bonded to 3 Zn": 2}}, "shortest_and_longest_bonds_ang": {"Zn–S": [2.24, 2.51]}, "least_and_greatest_bond_angle_deg": [86, 135]}, "at_the_core": {"ang_from_the_core's_middle": 0.5, "side": "level with its middle", "clean_site's_Voronoi_volume_percent_over_the_crystal's": 10.1, "clean_site's_neighbours": {"Zn": 3}, "electron's_potential_energy_at_the_clean_site_over_the_far_atoms'_eV": 1.51, "nearest_atoms": "3 Zn at 2.38–2.45 Å", "ang_off_its_site": 0.27, "host_atoms_that_moved_over_0.3_bonds": 0, "Lowdin_charge_e": -0.63, "moment_added_to_the_cell_muB": 0.0, "charge_correction_eV": 0.1, "atoms": ["Cl 0.00 0.00 0.00", "Zn 2.17 0.97 -0.19", "Zn 0.04 -2.38 0.27", "Zn -2.12 0.96 0.77", "S -3.12 0.19 -1.22", "S -0.08 0.03 3.56", "S 3.16 0.16 1.75", "S 1.12 -3.00 -1.68", "S -2.17 -2.95 0.50", "S 1.74 3.23 -0.55", "Zn -1.94 0.96 -3.10", "S 3.17 0.15 -2.09", "S -1.68 3.24 1.05", "S 1.14 -3.02 2.17", "S -0.05 0.04 -3.89", "Zn -3.22 -2.14 -1.40", "S -3.19 0.18 2.63", "Zn 0.01 -2.17 -3.57"]}, "in_the_perfect_crystal": {"nearest_atoms": "4 Zn at 2.56–2.58 Å", "ang_off_its_site": 0.0, "host_atoms_that_moved_over_0.3_bonds": 0, "Lowdin_charge_e": -0.64, "moment_added_to_the_cell_muB": 0.0, "charge_correction_eV": 0.09, "atoms": ["Cl 0.00 0.00 0.00", "Zn -1.21 0.86 2.09", "Zn -1.21 0.86 -2.10", "Zn 0.00 -2.57 0.00", "Zn 2.43 0.86 0.00", "S -3.31 -0.01 1.90", "S 0.01 -0.01 -3.82", "S -1.10 3.13 -1.90", "S -1.10 3.13 1.90", "S 0.01 -0.01 3.82", "S 1.11 -3.11 1.92", "S 1.11 -3.11 -1.92", "S -3.32 -0.01 -1.90", "S 3.31 -0.01 -1.92", "S -2.22 -3.11 0.00", "S 2.20 3.13 0.00", "S 3.31 -0.01 1.92"]}}, "run_times": ["r²SCAN relaxation of the host alone in the dipole's cell, with a search for lower electronic states, in our DFT code (576 atoms): 43 s on one H100.", "a search of a defect's sites and shapes, with the learned potential PET-MAD, 2 runs (576 atoms): 147 to 157 s each on 16 vCPUs (AMD EPYC, Intel Xeon).", "r²SCAN relaxation of the defect in the dipole's cell, with a search for lower electronic states, in our DFT code, 12 runs (576 atoms): 38 to 170 s each on one H100.", "relaxations with a learned potential, and not DFT, 9 runs (576 atoms): 3 to 11 s each on one shared H100.", "r²SCAN relaxation of the host after the guest has left, in the dipole's cell, with a search for lower electronic states, in our DFT code, 5 runs (576 atoms): 44 to 64 s each on one H100.", "HSE06 single point of the defect in the dipole's cell, with a search for lower electronic states, in our DFT code, 3 runs (576 atoms): 86 to 96 s each on one H100.", "HSE06 single point of the host alone in the dipole's cell, with a search for lower electronic states, in our DFT code (576 atoms): 93 s on one H100.", "r²SCAN relaxation of carriers that the clean core traps, in the dipole's cell, with a search for lower electronic states, in our DFT code, 7 runs (576 atoms): 48 to 412 s each on one H100.", "HSE06 single point of carriers that the clean core traps, in the dipole's cell, with a search for lower electronic states, in our DFT code, 3 runs (576 atoms): 89 to 92 s each on one H100.", "dielectric-dependent r²SCAN hybrid single point of the defect in the dipole's cell, with a search for lower electronic states, in our DFT code (576 atoms): 125 s on one H100.", "dielectric-dependent r²SCAN hybrid single point of the host alone in the dipole's cell, with a search for lower electronic states, in our DFT code (576 atoms): 127 s on one H100.", "r²SCAN relaxation of the host alone in the perfect supercell, with a search for lower electronic states, in our DFT code (576 atoms): 36 s on one H100.", "r²SCAN relaxation of the defect in the perfect supercell, with a search for lower electronic states, in our DFT code, 8 runs (576 atoms): 39 to 85 s each on one H100.", "HSE06 single point of the defect in the perfect supercell, with a search for lower electronic states, in our DFT code, 2 runs (576 atoms): 88 to 94 s each on one H100.", "HSE06 single point of the host alone in the perfect supercell, with a search for lower electronic states, in our DFT code (576 atoms): 92 s on one H100.", "dielectric-dependent r²SCAN hybrid single point of the defect in the perfect supercell, with a search for lower electronic states, in our DFT code (576 atoms): 127 s on one H100.", "dielectric-dependent r²SCAN hybrid single point of the host alone in the perfect supercell, with a search for lower electronic states, in our DFT code (576 atoms): 130 s on one H100."]}